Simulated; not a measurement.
{"series": "Core levels after adsorption of light diatomic gases on bare TiN(100)", "what_changes": "the molecule", "about": "These values are gathered from the members' own records, and the series may have further members that aren't given here. A pair of members is compared in the methods that have both. The methods disagree on it if two put it in opposite orders, each by more than any stated margin, and it's otherwise too close to tell if one is within that margin. Signs are counted likewise. A percentage is null where the mean size is within the margin. Agreement between methods doesn't show that they're right.", "quantities": [{"quantity": "N 1s binding energy from the Fermi level, in eV", "methods_and_checks": ["Plane-wave PAW DFT in VASP 6.6.1, as the difference of total energies with and without a core hole, corrected on a surface for the hole's periodic images. Each functional takes the same structure, which r²SCAN+rVV10 in our DFT code relaxed, mostly from a learned potential's proposal. Each element's binding energies are tied to one measured line, so the functionals' agreement on their size shows little, and it's their changes between members that test them. The runs have a frozen core, and on our test molecules r²SCAN's 2p shifts of Al, Si, P and S were on average 6 to 7% larger than all-electron PySCF's, by up to 0.6 eV, and some metals' were off by as large a share or more. A small shift whose initial- and final-state parts nearly cancel can be off by a larger one. A member with unlike atoms of an element gives the sort that its note names. Unless the quantity names an element, that atom can be of another element from one member to the next, as the one that binds comes first. Outside metals each face has its own zero, its vacuum level, so a change of binding energy between faces includes that of their potentials, and spectra wouldn't show it as it stands. Members can differ in their site and coverage, and their own records have the known errors."], "members": [{"member": "N2", "note": "1s of N in N2, bonded to N, and to Ti of the surface; its sort is unchecked against measurements", "r²SCAN": 400.23, "RPBE": 399.98, "PBEsol": 400.2}, {"member": "NO", "note": "1s of N in NO, bonded to O, and to Ti of the surface; its sort is unchecked against measurements", "r²SCAN": 397.04, "RPBE": 397.09, "PBEsol": 397.3}], "agreement": {"margin": 0.1, "all methods": {"on_each_member's_sign": {"agree": 2, "disagree": 0}, "on_each_pair's_order": {"agree": 1, "disagree": 0}}, "RPBE against r²SCAN": {"on_each_member's_sign": {"agree": 2, "disagree": 0}, "on_each_pair's_order": {"agree": 1, "disagree": 0}, "mean_difference": -0.1, "mean_absolute_difference_as_percent_of_the_mean_size": 0.0, "mean_absolute_difference_in_changes_between_members_as_percent_of_their_mean_size": 9.4}, "PBEsol against r²SCAN": {"on_each_member's_sign": {"agree": 2, "disagree": 0}, "on_each_pair's_order": {"agree": 1, "disagree": 0}, "mean_difference": 0.115, "mean_absolute_difference_as_percent_of_the_mean_size": 0.0, "mean_absolute_difference_in_changes_between_members_as_percent_of_their_mean_size": 9.1}}}, {"quantity": "shift of the named atom's line from the free molecule's, in eV", "methods_and_checks": ["Plane-wave PAW DFT in VASP 6.6.1, as the difference of total energies with and without a core hole, corrected on a surface for the hole's periodic images. Each functional takes the same structure, which r²SCAN+rVV10 in our DFT code relaxed, mostly from a learned potential's proposal. Each element's binding energies are tied to one measured line, so the functionals' agreement on their size shows little, and it's their changes between members that test them. The runs have a frozen core, and on our test molecules r²SCAN's 2p shifts of Al, Si, P and S were on average 6 to 7% larger than all-electron PySCF's, by up to 0.6 eV, and some metals' were off by as large a share or more. A small shift whose initial- and final-state parts nearly cancel can be off by a larger one. A member with unlike atoms of an element gives the sort that its note names. Unless the quantity names an element, that atom can be of another element from one member to the next, as the one that binds comes first. Outside metals each face has its own zero, its vacuum level, so a change of binding energy between faces includes that of their potentials, and spectra wouldn't show it as it stands. Members can differ in their site and coverage, and their own records have the known errors."], "members": [{"member": "N2", "note": "1s of N in N2, bonded to N, and to Ti of the surface; counted from free N2's N bonded to N; its sort is unchecked against measurements", "r²SCAN": -6.94, "RPBE": -7.07, "PBEsol": -6.78}, {"member": "CO", "note": "1s of C in CO, bonded to O, and to Ti of the surface; counted from free CO's C bonded to O; its sort is unchecked against measurements", "r²SCAN": -7.95, "RPBE": -7.98, "PBEsol": -7.72}], "agreement": {"margin": 0.1, "all methods": {"on_each_member's_sign": {"agree": 2, "disagree": 0}, "on_each_pair's_order": {"agree": 1, "disagree": 0}}, "RPBE against r²SCAN": {"on_each_member's_sign": {"agree": 2, "disagree": 0}, "on_each_pair's_order": {"agree": 1, "disagree": 0}, "mean_difference": -0.08, "mean_absolute_difference_as_percent_of_the_mean_size": 1.1, "mean_absolute_difference_in_changes_between_members_as_percent_of_their_mean_size": 9.9}, "PBEsol against r²SCAN": {"on_each_member's_sign": {"agree": 2, "disagree": 0}, "on_each_pair's_order": {"agree": 1, "disagree": 0}, "mean_difference": 0.195, "mean_absolute_difference_as_percent_of_the_mean_size": 2.6, "mean_absolute_difference_in_changes_between_members_as_percent_of_their_mean_size": 6.9}}}, {"quantity": "shift from the substrate's own line, of a surface atom that the species has changed, in eV", "methods_and_checks": ["Plane-wave PAW DFT in VASP 6.6.1, as the difference of total energies with and without a core hole, corrected on a surface for the hole's periodic images. Each functional takes the same structure, which r²SCAN+rVV10 in our DFT code relaxed, mostly from a learned potential's proposal. Each element's binding energies are tied to one measured line, so the functionals' agreement on their size shows little, and it's their changes between members that test them. The runs have a frozen core, and on our test molecules r²SCAN's 2p shifts of Al, Si, P and S were on average 6 to 7% larger than all-electron PySCF's, by up to 0.6 eV, and some metals' were off by as large a share or more. A small shift whose initial- and final-state parts nearly cancel can be off by a larger one. A member with unlike atoms of an element gives the sort that its note names. Unless the quantity names an element, that atom can be of another element from one member to the next, as the one that binds comes first. Outside metals each face has its own zero, its vacuum level, so a change of binding energy between faces includes that of their potentials, and spectra wouldn't show it as it stands. Members can differ in their site and coverage, and their own records have the known errors."], "members": [{"member": "N2", "note": "2p3/2 of surface Ti bonded to 5 N, and to N of the species; its sort is unchecked against measurements", "r²SCAN": -0.06, "RPBE": -0.06, "PBEsol": -0.05}, {"member": "CO", "note": "2p3/2 of surface Ti bonded to 5 N, and to C of the species; its sort is unchecked against measurements", "r²SCAN": -0.15, "RPBE": -0.15, "PBEsol": -0.15}, {"member": "NO", "note": "2p3/2 of surface Ti bonded to 5 N, and to N of the species; its sort is unchecked against measurements", "r²SCAN": -0.09, "RPBE": -0.15, "PBEsol": -0.17}, {"member": "O2", "note": "2p3/2 of surface Ti bonded to 5 N, and to O of the species; its sort is unchecked against measurements", "r²SCAN": 0.58, "RPBE": 0.47, "PBEsol": 0.44}], "agreement": {"margin": 0.1, "all methods": {"on_each_member's_sign": {"agree": 2, "disagree": 0, "too_close_to_tell": 2}, "on_each_pair's_order": {"agree": 3, "disagree": 0, "too_close_to_tell": 3}}, "RPBE against r²SCAN": {"on_each_member's_sign": {"agree": 2, "disagree": 0, "too_close_to_tell": 2}, "on_each_pair's_order": {"agree": 3, "disagree": 0, "too_close_to_tell": 3}, "mean_difference": -0.0425, "mean_absolute_difference_as_percent_of_the_mean_size": 19.3, "mean_absolute_difference_in_changes_between_members_as_percent_of_their_mean_size": 17.6}, "PBEsol against r²SCAN": {"on_each_member's_sign": {"agree": 2, "disagree": 0, "too_close_to_tell": 2}, "on_each_pair's_order": {"agree": 3, "disagree": 0, "too_close_to_tell": 3}, "mean_difference": -0.0525, "mean_absolute_difference_as_percent_of_the_mean_size": 26.1, "mean_absolute_difference_in_changes_between_members_as_percent_of_their_mean_size": 23.9}}}, {"quantity": "O 1s binding energy from the Fermi level, in eV", "methods_and_checks": ["Plane-wave PAW DFT in VASP 6.6.1, as the difference of total energies with and without a core hole, corrected on a surface for the hole's periodic images. Each functional takes the same structure, which r²SCAN+rVV10 in our DFT code relaxed, mostly from a learned potential's proposal. Each element's binding energies are tied to one measured line, so the functionals' agreement on their size shows little, and it's their changes between members that test them. The runs have a frozen core, and on our test molecules r²SCAN's 2p shifts of Al, Si, P and S were on average 6 to 7% larger than all-electron PySCF's, by up to 0.6 eV, and some metals' were off by as large a share or more. A small shift whose initial- and final-state parts nearly cancel can be off by a larger one. A member with unlike atoms of an element gives the sort that its note names. Unless the quantity names an element, that atom can be of another element from one member to the next, as the one that binds comes first. Outside metals each face has its own zero, its vacuum level, so a change of binding energy between faces includes that of their potentials, and spectra wouldn't show it as it stands. Members can differ in their site and coverage, and their own records have the known errors."], "members": [{"member": "CO", "note": "1s of O in CO, bonded to C; its sort is unchecked against measurements", "r²SCAN": 533.08, "RPBE": 532.98, "PBEsol": 533.07}, {"member": "NO", "note": "1s of O in NO, bonded to N, and to Ti of the surface; its sort is unchecked against measurements", "r²SCAN": 531.29, "RPBE": 531.3, "PBEsol": 531.46}, {"member": "O2", "note": "1s of O in O2, bonded to O, and to Ti of the surface; its sort is unchecked against measurements", "r²SCAN": 531.11, "RPBE": 531.08, "PBEsol": 531.22}], "agreement": {"margin": 0.1, "all methods": {"on_each_member's_sign": {"agree": 3, "disagree": 0}, "on_each_pair's_order": {"agree": 3, "disagree": 0}}, "RPBE against r²SCAN": {"on_each_member's_sign": {"agree": 3, "disagree": 0}, "on_each_pair's_order": {"agree": 3, "disagree": 0}, "mean_difference": -0.04, "mean_absolute_difference_as_percent_of_the_mean_size": 0.0, "mean_absolute_difference_in_changes_between_members_as_percent_of_their_mean_size": 5.6}, "PBEsol against r²SCAN": {"on_each_member's_sign": {"agree": 3, "disagree": 0}, "on_each_pair's_order": {"agree": 3, "disagree": 0}, "mean_difference": 0.09, "mean_absolute_difference_as_percent_of_the_mean_size": 0.0, "mean_absolute_difference_in_changes_between_members_as_percent_of_their_mean_size": 9.1}}}]}